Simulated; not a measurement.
{"formula": "YSc4S6", "space_group": "Cmcm", "property": "relaxed structure and formation energy", "method": {"name": "r²SCAN", "program": "dft", "known_error": "On compounds other than oxides and halides in our tests, it missed measured formation enthalpies by 0.06 eV per atom and volumes by 1.6% on average. Its competing phases and elements may have used any of our builds. Put on one zero, their energies agreed within 0.13 meV per atom in nine of ten, but about one magnetic run in fifty ended in another state."}, "notes": ["A learned potential took the relaxation's first steps, and DFT finished it. No distortion of lower symmetry was looked for, except any that an order of spins or orbitals brings, so the crystal may be unstable against one.", "The hull is built from a list of measured and predicted phases of these elements, in the same method. Most of those were relaxed by a learned potential and then loosely by DFT, which in a few left the potential's cell as it was.", "In our tests the cohesive energies of 22 transition metals missed by 0.4 eV per atom on average, and a compound carries its elements' errors in proportion.", "The states at the Fermi level are averaged over about 0.1 eV.", "A label such as Sc1 counts that element's sites, in the structure's order.", "The formation energy is relative to hcp Y (ferromagnetic in r²SCAN, unlike the real metal; the moments lower that metal by about 40 meV per Y atom), hcp Sc (ferromagnetic in r²SCAN, unlike the real metal; the moments lower that metal by about 40 meV per Sc atom) and orthorhombic S₈.", "Our list of phases has no other structure of this formula, so none was compared."], "values": {"formation_energy_eV_per_atom": -2.221, "energy_above_hull_meV_per_atom": 23, "cohesive_energy_eV_per_atom": 5.67, "band_gap_eV": 0.0, "states_at_fermi_level_per_eV_per_atom": 0.34, "unenhanced_sommerfeld_coefficient_mJ_per_K2_per_mol_of_atoms": 0.8, "density_g_per_cm3": 3.62, "volume_Å3_per_atom": 19.23, "magnetic_order": "none", "dimensions_of_bonding": 3, "is_polar": false, "nearest_neighbours_Å": {"Sc–S": 2.58, "Y–S": 2.71}, "neighbours": {"Y": "8 S (2 at 2.71, 4 at 2.79 and 2 at 3.41 Å) [1 more S at 4.07 Å]", "Sc1 and Sc2": "6 S at 2.58 to 2.63 Å [ScS₆ octahedron, angles 87 to 93°]", "S1": "6 Sc (4 at 2.61 and 2 at 2.63 Å)", "S2": "2 Sc at 2.61 Å and 2 Y at 2.71 Å", "S3": "5 Sc (4 at 2.58 and 1 at 2.63 Å) and 1 Y at 3.41 Å", "S4": "3 Sc at 2.60 Å and 2 Y at 2.79 Å"}, "shortest_distances_of_other_pairs_Å": {"Sc–Sc": 3.57, "Y–Y": 3.68, "Y–Sc": 3.82}, "lowest_mixture_of_other_formulas": [{"formula": "Sc5S6", "space_group": "C2/m", "share_of_atoms": 0.8, "formation_energy_eV_per_atom": -2.213, "structure_is_from": "Alexandria"}, {"formula": "Y5S6", "space_group": "C2/m", "share_of_atoms": 0.2, "formation_energy_eV_per_atom": -2.368, "structure_is_from": "Alexandria"}], "energy_above_that_mixture_meV_per_atom": 23}, "structure": {"cell": {"a": 3.677, "b": 12.129, "c": 18.975}, "sites": [["Y", "4c", 0, 0.1524, 0.25], ["Sc", "8f", 0, 0.0937, 0.6248], ["Sc", "8f", 0, 0.3601, 0.5393], ["S", "4a", 0, 0, 0], ["S", "4c", 0, 0.8169, 0.25], ["S", "8f", 0, 0.2694, 0.0864], ["S", "8f", 0, 0.4537, 0.6624]], "relaxed_in": "r²SCAN", "before_relaxation": {"source": "a calculated one from the Alexandria database", "space_group": "Cmcm", "cell": {"a": 3.685, "b": 12.146, "c": 19.015}, "sites": [["Y", "4c", 0, 0.1519, 0.25], ["Sc", "8f", 0, 0.0936, 0.6247], ["Sc", "8f", 0, 0.3602, 0.5391], ["S", "4a", 0, 0, 0], ["S", "4c", 0, 0.817, 0.25], ["S", "8f", 0, 0.2691, 0.0868], ["S", "8f", 0, 0.4537, 0.6625]]}}, "notes_on_the_results": {"notes": ["Through its 8 S, Y shares faces with 2 Y, edges with 10 Sc, and corners with 6 Sc. Through its 6 S, Sc1 shares edges with 3 Y and 7 Sc, and corners with 2 Y and 4 Sc (Sc–S–Sc 131 to 180°). Through its 6 S, Sc2 shares edges with 2 Y and 10 Sc, and corners with 1 Y and 4 Sc (Sc–S–Sc 176 to 180°).", "The relaxed crystal is itself among the listed phases, one from Alexandria.", "No lower state came from starting with parallel spins. The first, coarse run had moments, which died in the relaxation."]}, "run_times": {"relaxation_and_ground_state": ["The learned potential PET-MAD, first guess at the structure, which DFT may not use (22 atoms): 13 s on 4 vCPUs (AMD EPYC).", "r²SCAN single point, 2 runs (22 atoms): 21 s (80 k-points, light settings) and 30 s (20 k-points, spin-polarised) on 4 vCPUs (AMD EPYC).", "r²SCAN single point, 3 runs (22 atoms): from 11 s (80 k-points, spin-polarised, light settings) to 13 s (216 k-points) on 16 vCPUs (AMD EPYC), summing to 35 s.", "r²SCAN relaxation, 2 runs (22 atoms, 90 k-points, spin-polarised, 5 steps): 28 to 31 s each on 16 vCPUs (AMD EPYC).", "r²SCAN single point with band energies (22 atoms, 216 k-points, bands at 126 k-points): 31 s on 16 vCPUs (AMD EPYC).", "Together these used 38 vCPU-minutes."]}}